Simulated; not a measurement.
{"formula": "BaMn3Fe3O11", "space_group": "Cmcm", "property": "Bader charges", "method": {"name": "r²SCAN+U (U = 1.7 eV on Mn and 2.5 eV on Fe), with Bader's analysis of the density", "program": "our DFT code", "known_error": "In our tests on over 100 crystals, our DFT code's and VASP's mean charges of an element differed by 0.01 e in the median, and by about 0.3 e at most, in perchlorates, where our DFT code's match a calculation with all the electrons."}, "notes": ["Sites are numbered by element in the order of the structure's list, and are given only where an element's atoms differ by 0.05 e or more.", "A Bader charge is not an oxidation state: in a salt it's usually smaller, and in an alloy it also counts how the atoms share the space.", "Our own script averages the atoms' charges, and gives any maximum of the density on a bond between two like atoms of a non-metal or metalloid to those atoms.", "The remaining notes are on the crystal's structure and ground state.", "In our tests on oxides, the gap in r²SCAN with a U missed measured ones by 0.5 eV on average, and was about as often too wide as too narrow.", "r²SCAN+U can choose the wrong magnetic order, or give one to a crystal that really has none."], "structure": {"cell": {"a": 5.744, "b": 10.237, "c": 13.212}, "sites": [["Ba", "4c", 0, 0.1639, 0.25], ["Mn", "4a", 0, 0, 0], ["Mn", "8d", 0.25, 0.25, 0], ["Fe", "4c", 0, 0.8278, 0.25], ["Fe", "8f", 0, 0.4986, 0.6442], ["O", "4c", 0, 0.646, 0.25], ["O", "8f", 0, 0.1847, 0.5833], ["O", "8f", 0, 0.3209, 0.0779], ["O", "8g", 0.2297, 0.4254, 0.25], ["O", "16h", 0.237, 0.0911, 0.0741]], "relaxed_in": "r²SCAN+U (U = 1.7 eV on Mn and 2.5 eV on Fe)", "starting_structure": "a calculated one from the Materials Project"}, "values": {"mean_charges_e": {"Ba": 1.61, "Mn": 1.95, "Fe": 1.9, "O": -1.2}, "charges_of_unlike_sites_e": {"Mn1": 1.83, "Mn2": 2.0, "Fe1": 1.83, "Fe2": 1.94, "O1": -1.25, "O2": -1.16, "O3": -1.15, "O4": -1.26, "O5": -1.19}, "mean_basin_volumes_Å3": {"Ba": 20.8, "Mn": 7.0, "Fe": 8.1, "O": 11.6}}, "ground_state": {"method": "r²SCAN+U", "program": "our DFT code", "energy_above_hull_meV_per_atom": 0, "magnetic_order": "ferrimagnetic"}, "notes_on_the_results": {"notes": ["The remaining notes are on the crystal's structure and ground state.", "The crystal's relaxation began in space group Cmc2_1 with 36 atoms in the primitive cell, and ended within 0.03 Å of the higher symmetry of space group Cmcm."]}, "run_times": {"this_property": ["Our DFT code, r²SCAN+U single point with Bader charges (36 atoms, 147 k-points, spin-polarised): 1.9 min on 16 vCPUs (AMD EPYC)."]}}